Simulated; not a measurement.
{"formula": "La2Pd4ZnAs3", "space_group": "P-4m2", "property": "plasma frequency and Fermi velocity", "method": {"name": "r²SCAN", "program": "The DFT code and BoltzTraP2 26.3.1", "known_error": "In our tests on 28 metals, its plasma frequencies missed the measured ones by 13% in the median and were mostly too high, most of all in the magnets Fe and FeSn, at 1.7 and 2.6 times the measured."}, "notes": ["BoltzTraP2 interpolated the bands from 276 irreducible k-points. The sums over the Fermi surface are at 300 K, without spin–orbit coupling. The plasma frequency is Drude's, unscreened. All electrons are taken to have one mean free path λ, which isn't calculated. Correlations that make electrons heavier are left out."], "values": {"plasma_frequency_eV": 3.68, "rms_fermi_velocity_1e5_m_per_s": 4.68, "resistivity_times_mean_free_path_1e-16_ohm_m2": 18.0, "lowest_plasma_frequency_eV": 2.79, "highest_plasma_frequency_eV": 4.05, "resistivity_times_mean_free_path_along_best_axis_1e-16_ohm_m2": 14.7, "resistivity_times_mean_free_path_along_worst_axis_1e-16_ohm_m2": 33.3}, "structure": {"cell": {"a": 4.354, "c": 10.235}, "sites": [["La", "2g", 0, 0.5, 0.2426], ["Pd", "1a", 0, 0, 0], ["Pd", "1b", 0.5, 0.5, 0], ["Pd", "2g", 0, 0.5, 0.6227], ["Zn", "1c", 0.5, 0.5, 0.5], ["As", "1d", 0, 0, 0.5], ["As", "2g", 0, 0.5, 0.8639]], "relaxed_in": "r²SCAN", "starting_structure": "a calculated one from the Alexandria database"}, "ground_state": {"method": "r²SCAN", "program": "dft", "energy_above_hull_meV_per_atom": 65, "magnetic_order": "none"}, "notes_on_the_results": {"notes": ["The plasma frequency is 4.05 eV in the ab plane and 2.79 along c, with a root mean square of 3.68. On their own k-mesh, these sums have 0.46 states per eV and atom at the Fermi level.", "The resistivity times λ is 14.7 × 10⁻¹⁶ Ω m² in the ab plane and 33.3 along c, with a harmonic mean of 18.0."]}, "run_times": {"this_property": ["r²SCAN single point with band energies (10 atoms, 256 k-points, bands at 50 k-points): 26 s on 4 vCPUs (AMD EPYC).", "r²SCAN single point with band energies, 4 runs (10 atoms, 256 k-points): from 16 s (bands at 115 k-points) to 41 s (bands at 320 k-points) on 16 vCPUs (AMD EPYC), summing to 1.9 min.", "BoltzTraP2, band interpolation and Boltzmann transport, 3 runs (10 atoms, 5 bands): from 4 s (50 irreducible k-points) to 4 s (276 irreducible k-points) on 4 vCPUs (AMD EPYC), summing to 12 s.", "Together these used 33 vCPU-minutes."]}}